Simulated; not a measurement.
{"formula": "Zr12TiAl3", "space_group": "P4/mmm", "property": "relaxed structure and formation energy", "method": {"name": "r²SCAN", "program": "dft", "known_error": "On alloys and other crystals with few anions or none in our tests, it missed measured formation enthalpies by 0.05 eV per atom and volumes by 1.5% on average. Its competing phases and elements may have used any of our builds. Put on one zero, their energies agreed within 0.13 meV per atom in nine of ten, but about one magnetic run in fifty ended in another state."}, "notes": ["A learned potential took the relaxation's first steps, and DFT finished it. No distortion of lower symmetry was looked for, except any that an order of spins or orbitals brings, so the crystal may be unstable against one.", "The hull is built from a list of measured and predicted phases of these elements, in the same method. Most of those were relaxed by a learned potential and then loosely by DFT, which in a few left the potential's cell as it was.", "In our tests the cohesive energies of 22 transition metals missed by 0.4 eV per atom on average, and a compound carries its elements' errors in proportion.", "The states at the Fermi level are averaged over about 0.1 eV.", "A label such as Zr1 counts that element's sites, in the structure's order.", "The formation energy is relative to ω-Zr (lower in r²SCAN than its usual form), ω-Ti (lower in r²SCAN than its usual form) and fcc Al.", "Our list of phases has no other structure of this formula, so none was compared."], "caution": "Some of these results are doubtful; see the notes after them.", "values": {"formation_energy_eV_per_atom": -0.201, "energy_above_hull_meV_per_atom": 31, "cohesive_energy_eV_per_atom": 5.44, "band_gap_eV": 0.0, "states_at_fermi_level_per_eV_per_atom": 0.91, "unenhanced_sommerfeld_coefficient_mJ_per_K2_per_mol_of_atoms": 2.15, "density_g_per_cm3": 5.97, "volume_Å3_per_atom": 21.26, "magnetic_order": "antiferromagnetic", "kind_of_order_is_decided_in_this_method": true, "net_moment_μB_per_formula_unit": 0.0, "dimensions_of_bonding": 3, "is_polar": false, "nearest_neighbours_Å": {"Zr–Al": 3.09, "Zr–Zr": 3.09, "Zr–Ti": 3.1}, "neighbours": {"Zr1": "4 Ti at 3.10 Å and 8 Zr at 3.14 Å [cuboctahedron]", "Zr2, Zr3 and Zr5": "8 Zr at 3.09 to 3.13 Å and 4 Al at 3.09 to 3.11 Å [cuboctahedron]", "Zr4": "8 Zr (4 at 3.10, 2 at 3.13 and 2 at 3.14 Å), 2 Al at 3.11 Å and 2 Ti at 3.14 Å [cuboctahedron]", "Ti": "12 Zr (4 at 3.10 and 8 at 3.14 Å) [cuboctahedron]", "Al1 and Al2": "12 Zr at 3.09 to 3.11 Å [cuboctahedron]"}, "lowest_mixture_of_other_formulas": [{"formula": "Zr3Al", "space_group": "Pm-3m", "share_of_atoms": 0.75, "formation_energy_eV_per_atom": -0.309, "structure_is_from": "the Materials Project"}, {"formula": "Zr", "share_of_atoms": 0.188}, {"formula": "Ti", "share_of_atoms": 0.062}], "energy_above_that_mixture_meV_per_atom": 31}, "structure": {"cell": {"a": 4.389, "c": 17.658}, "sites": [["Zr", "1a", 0, 0, 0], ["Zr", "1b", 0, 0, 0.5], ["Zr", "2g", 0, 0, 0.2537], ["Zr", "4i", 0, 0.5, 0.1274], ["Zr", "4i", 0, 0.5, 0.3766], ["Ti", "1c", 0.5, 0.5, 0], ["Al", "1d", 0.5, 0.5, 0.5], ["Al", "2h", 0.5, 0.5, 0.252]], "relaxed_in": "r²SCAN", "before_relaxation": {"source": "a calculated one from the Alexandria database", "space_group": "P4/mmm", "cell": {"a": 4.396, "c": 17.631}, "sites": [["Zr", "1a", 0, 0, 0], ["Zr", "1b", 0, 0, 0.5], ["Zr", "2g", 0, 0, 0.2528], ["Zr", "4i", 0, 0.5, 0.1264], ["Zr", "4i", 0, 0.5, 0.3763], ["Ti", "1c", 0.5, 0.5, 0], ["Al", "1d", 0.5, 0.5, 0.5], ["Al", "2h", 0.5, 0.5, 0.2516]]}}, "notes_on_the_results": {"notes": ["The relaxed crystal is itself among the listed phases, one from Alexandria.", "Only some starts reach its moments, and DFT often gives such a metal moments that the real one lacks, so this one's may not be real."]}, "run_times": {"relaxation_and_ground_state": ["The learned potential PET-MAD, first guess at the structure, which DFT may not use (16 atoms): 12 s on 4 vCPUs (Intel Xeon).", "r²SCAN single point, 16 runs (16 atoms): from 16 s (100 k-points, light settings) to 62 s (98 k-points, spin-polarised, light settings) on 4 vCPUs (AMD EPYC), summing to 9.3 min.", "r²SCAN single point, 9 runs: from 18 s (32 atoms, 50 k-points, spin-polarised, light settings) to 2.7 min (32 atoms, 392 k-points, spin-polarised) on 16 vCPUs (AMD EPYC), summing to 6.3 min.", "r²SCAN relaxation, 4 runs: from 14 s (16 atoms, 144 k-points, 4 steps) to 81 s (32 atoms, 80 k-points, spin-polarised, 5 steps) on 16 vCPUs (AMD EPYC), summing to 2.7 min.", "r²SCAN single point with band energies (32 atoms, 392 k-points, bands at 77 k-points, spin-polarised): 3.7 min on 16 vCPUs (AMD EPYC).", "Together these used 4.0 vCPU-hours."]}}